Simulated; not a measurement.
{"formula": "Y4Zr3O12", "space_group": "P-1", "property": "point defect", "of": {"defect": "interstitial H"}, "method": {"name": "HSE06 supercell at one k-point, with the atoms held where r²SCAN left them after a search in PBEsol, and corrected for its size", "program": "VASP 6.6.1, with our DFT code for the band gap and the permittivities, and pydefect 0.10.1 for the correction", "known_error": "Hydrogen's levels were 0.09 eV from measured ones on average in eight semiconductors, though in wide gaps it came out deep where a shallow state is also seen."}, "notes": ["Charges from +1 to −3 were calculated, in a supercell of 76 atoms whose images lie 9.7 Å apart. There, at one mean-value k-point, away from Γ, VASP relaxed 17 defect structures with PBEsol, and then, with r²SCAN, the best at each charge that the defect held. A relaxation stops, often at its first step in the second functional, once it is predicted to gain under 4 meV more in the first or 8 meV in the second, and that gain is counted. One that runs out of steps may have up to 50 meV left. The size correction (after Kumagai and Oba) uses a static permittivity of 17 to 22 by axis.", "The study in r²SCAN has these doubts. A charge more negative than −1 would be unusual for this defect, and isn't counted. Its last electrons may be trapped on the host's atoms beside it. Whether a charge more negative than −1 is stable isn't known, since that turns on an energy that this method can't give. The hybrid ran only on its structures, so a level beside a charge of −2 isn't settled here either.", "Only its likeliest places were calculated, so a lower one may have been missed. Only the nearest neighbours are listed, so longer bonds may be left out.", "The remaining notes are on the crystal's structure and ground state.", "The gap in r²SCAN is typically 20 to 30% too narrow, by our tests."], "caution": "Some of these results are doubtful; see the notes after them.", "values": {"host_band_gap_eV": 5.83, "stable_charges": [1, -1], "further_charges_may_be_stable": true, "transition_levels": [{"charges": "+1/-1", "above_valence_band_eV": 3.64, "below_conduction_band_eV": 2.18}]}, "structure": {"cell": {"a": 6.318, "b": 6.37, "c": 6.552, "alpha": 99.88, "beta": 98.48, "gamma": 99.61}, "sites": [["Y", "2i", 0.3027, 0.1345, 0.6097], ["Y", "2i", 0.3871, 0.6996, 0.8659], ["Zr", "1a", 0, 0, 0], ["Zr", "2i", 0.1518, 0.6025, 0.3301], ["O", "2i", 0.0224, 0.6788, 0.8823], ["O", "2i", 0.0787, 0.9126, 0.3046], ["O", "2i", 0.1716, 0.4303, 0.5746], ["O", "2i", 0.3138, 0.0662, 0.9406], ["O", "2i", 0.4114, 0.8115, 0.5657], ["O", "2i", 0.4137, 0.5837, 0.1795]], "relaxed_in": "r²SCAN", "starting_structure": "a calculated one from the Materials Project"}, "ground_state": {"method": "r²SCAN", "program": "our DFT code", "energy_above_hull_meV_per_atom": 0, "magnetic_order": "none"}, "notes_on_the_results": {"notes": ["VASP then ran HSE06 on five of the defect's structures and on the perfect cell, with the atoms held. Those are the states that were stable in r²SCAN or might become so, and the hybrid hasn't tested any other charge. The valence-band top is the perfect cell's highest level, moved by r²SCAN's step from its k-point to the true top, and the gap of 5.8 eV is HSE06's by our DFT code.", "As the Fermi level rises through the gap, the defect's charge seems to go from +1 to −1, then −3. (+1/−1) lies 3.64 eV above the valence-band top and 2.18 eV below the conduction-band bottom. It takes more than one electron at once (negative U), and there the charge 0 lies 1.67 eV higher. (−1/−3) isn't settled, and came out 5.48 eV above the valence-band top and 0.35 eV below the conduction-band bottom. It takes more than one electron at once, but there the charge −2 lies 0.02 eV higher, so near that a negative U isn't shown.", "Counting from the valence-band top, the study from r²SCAN's energies, in the same gap, has (+1/−1) at 3.52 eV; (−1/−2) at 5.40 eV; (−2/−3) at 5.40 eV. Not all of that study's levels are settled.", "At a charge of +1, it has 1 O at 1.01 Å. At a charge of −1, it has 2 Zr at 2.12 to 2.21 Å, 6 O at 2.36 to 2.55 Å and 2 Y at 2.40 to 2.48 Å. At a charge of −3, it has 2 Zr at 1.99 to 2.10 Å and 2 Y at 2.37 to 2.50 Å.", "HSE06 often makes so wide a gap too narrow, by a few tenths of an eV or, in the widest, by over 2 eV, so levels may lie further from one edge or both than is given, and one just inside the true gap may be missed."]}, "run_times": {"this_property": ["Our DFT code, r²SCAN single point (19 atoms, 48 k-points): 14 s on 4 vCPUs (Intel Xeon).", "Our DFT code, HSE06 single point with band energies (19 atoms, 3×3×3 k-mesh, bands at 8 k-points): 1.9 min on 16 vCPUs (Intel Xeon).", "Our DFT code, r²SCAN single point with band energies (19 atoms, 100 k-points, bands at 4 k-points): 33 s on 4 vCPUs (Intel Xeon Platinum 8488C).", "Our DFT code, r²SCAN DFPT Γ-point phonons, permittivity and Born charges with their ground state (19 atoms, 48 k-points, further k-points of its own for the field's response): 32 s on 16 vCPUs (AMD EPYC).", "pydefect, finite-size charge corrections, 23 runs: 2 to 4 s each on 4 vCPUs (AMD EPYC), summing to 52 s.", "Its runs, timed or not, include those on the perfect crystal, and the semilocal search for the defect's structures."]}}